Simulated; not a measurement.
{"formula": "WSF4", "space_group": "Pca2_1", "property": "relaxed structure and formation energy", "method": {"name": "r²SCAN+rVV10", "program": "our DFT code", "known_error": "On crystals of molecules or chains in our tests, it missed measured formation enthalpies by 0.07 eV per atom and volumes by 3% on average; but in 131 F-rich crystals, r²SCAN+rVV10, mostly without a U, made every volume smaller than the measured one, by 6% on average. Its competing phases and elements may have used any of our builds. Put on one zero, their energies agreed within 0.13 meV per atom in nine of ten, but about one magnetic run in fifty ended in another state."}, "notes": ["The values with spin–orbit coupling rest on a further run, with no atom moved. All the others leave it out. In our tests on six compounds, our DFT code and VASP differed by 0.01 eV per atom on average in the coupling's effect on the formation energy.", "The hull is built from a list of measured and predicted phases of these elements, in the same method. Most of those were relaxed by a learned potential and then loosely by DFT, which in a few left the potential's cell as it was.", "In our tests the cohesive energies of 22 transition metals missed by 0.4 eV per atom on average, and a compound carries its elements' errors in proportion.", "A label such as W1 counts that element's sites, in the structure's order.", "The formation energy is relative to bcc W, orthorhombic S₈ and F₂ molecules.", "Our list of phases has no other structure of this formula, so none was compared.", "The gap of a halide in r²SCAN+rVV10 is typically 25 to 35% too narrow, by our tests.", "With spin–orbit coupling a gap in r²SCAN+rVV10 is usually too narrow, so it needn't be nearer the real one than the gap without."], "caution": "Some of these results are doubtful; see the notes after them.", "structure": {"cell": {"a": 16.775, "b": 5.157, "c": 9.569}, "sites": [["W", "4a", 0.1241, 0.1507, 0], ["W", "4a", 0.1546, 0.4611, 0.3905], ["S", "4a", 0.0182, 0.0269, 0.0933], ["S", "4a", 0.1396, 0.559, 0.6008], ["F", "4a", 0.0628, 0.5908, 0.3106], ["F", "4a", 0.0985, 0.4795, 0.9361], ["F", "4a", 0.1111, 0.1308, 0.3829], ["F", "4a", 0.1148, 0.0233, 0.8211], ["F", "4a", 0.173, 0.3358, 0.1537], ["F", "4a", 0.2133, 0.7316, 0.3186], ["F", "4a", 0.1945, 0.8896, 0.0465], ["F", "4a", 0.2444, 0.2842, 0.8976]], "relaxed_in": "r²SCAN+rVV10", "before_relaxation": {"source": "a measured one from the Crystallography Open Database", "space_group": "Pca2_1", "cell": {"a": 16.934, "b": 5.514, "c": 9.46}, "sites": [["W", "4a", 0.1298, 0.1552, 0], ["W", "4a", 0.1526, 0.4602, 0.3945], ["S", "4a", 0.03, 0.006, 0.092], ["S", "4a", 0.1393, 0.589, 0.598], ["F", "4a", 0.06, 0.55, 0.308], ["F", "4a", 0.095, 0.469, 0.95], ["F", "4a", 0.112, 0.15, 0.415], ["F", "4a", 0.121, 0.077, 0.82], ["F", "4a", 0.175, 0.308, 0.163], ["F", "4a", 0.204, 0.72, 0.307], ["F", "4a", 0.2066, 0.92, 0.034], ["F", "4a", 0.244, 0.318, 0.912]]}}, "values": {"formation_energy_eV_per_atom": -2.367, "energy_above_hull_meV_per_atom": 46, "cohesive_energy_eV_per_atom": 4.87, "band_gap_eV": 3.28, "gap_is_direct": true, "least_direct_gap_eV": 3.28, "density_g_per_cm3": 4.68, "volume_Å3_per_atom": 17.25, "magnetic_order": "none", "formation_energy_with_spin_orbit_eV_per_atom": -2.356, "band_gap_with_spin_orbit_eV": 3.15, "least_direct_gap_with_spin_orbit_eV": 3.15, "dimensions_of_bonding": 1, "is_polar": true, "nearest_neighbours_Å": {"W–F": 1.84, "W–S": 2.09}, "neighbours": {"W1 and W2": "5 F (4 at 1.84 to 1.94 and 1 at 2.35 to 2.38 Å) and 1 S at 2.09 Å [WF₅S octahedron, uneven bonds, angles 76 to 104°]", "S1 and S2": "1 W at 2.09 Å", "F1, F2, F3, F4, F6 and F7": "1 W at 1.84 to 1.85 Å", "F5 and F8": "2 W (1 at 1.93 to 1.94 and 1 at 2.35 to 2.38 Å) (143 to 156° apart)"}, "lowest_mixture_of_other_formulas": [{"formula": "WF6", "space_group": "Pnma", "share_of_atoms": 0.778, "formation_energy_eV_per_atom": -2.906, "structure_is_from": "the Materials Project"}, {"formula": "WS2", "space_group": "P6_3/mmc", "share_of_atoms": 0.167, "formation_energy_eV_per_atom": -0.916, "structure_is_from": "the Materials Project"}, {"formula": "S", "share_of_atoms": 0.056}], "energy_above_that_mixture_meV_per_atom": 46}, "measured": ["Measured at an unlisted temperature: a = 16.934 Å, b = 5.514 Å and c = 9.460 Å (Journal of the Chemical Society. Chemical Communications, page 1079, 1983; COD 7117904). The relaxed volume is 6.3% smaller. In the measured cell, the relaxed fractional coordinates put the farthest atom 0.32 Å from its measured place.", "Measured: volume 18.40 Å³/atom (diffraction)."], "notes_on_the_results": {"notes": ["DFT reaches this structure both by itself and after a learned potential has taken the relaxation's first steps. No distortion of lower symmetry was looked for, except any that an order of spins or orbitals brings, so the crystal may be unstable against one.", "Its volume ends 6% smaller and its cell's b ends 6% shorter than in the measured structure from which it began. The calculation leaves out thermal and zero-point expansion.", "Through its 1 S and 5 F, each W shares corners with 2 W (W–F–W 143 to 156°).", "The strongest bonds, judged by their lengths, form chains, and the shortest contact between those is F–F at 2.75 Å.", "The relaxed crystal is itself among the listed phases, one from the Materials Project, and the Materials Project or the COD lists a sample in its space group.", "No moments survive from a start with parallel spins.", "The band gap is direct, at the zone-boundary point k = (0, 0.5, 0). Here k is in the reciprocal axes of the conventional cell.", "Its band edges weren't searched for again with spin–orbit coupling, so its gap with that may be too wide."]}, "run_times": {"relaxation_and_ground_state": ["The learned potential PET-MAD, first guess at the structure, which DFT may not use (48 atoms): 24 s on 4 vCPUs (AMD EPYC).", "Our DFT code, r²SCAN+rVV10 single point, 2 runs (48 atoms, 12 k-points, spin-polarised): 23 to 29 s each on 16 vCPUs (AMD EPYC).", "Our DFT code, r²SCAN+rVV10 single point (48 atoms, 8 k-points): 30 s on 4 vCPUs (AMD EPYC).", "Our DFT code, r²SCAN+rVV10 relaxation, 4 runs (48 atoms): from 12 s (8 k-points, 2 steps) to 42 s (60 k-points, 2 steps) on 16 vCPUs (AMD EPYC), summing to 2.0 min.", "Our DFT code, r²SCAN+rVV10 single point with band energies, 2 runs (48 atoms, 12 k-points): 18 s (bands at 4 k-points) and 44 s (bands at 37 k-points) on 16 vCPUs (AMD EPYC).", "Our DFT code, r²SCAN+rVV10+SOC single point with band energies (48 atoms, 8 k-points, bands at 14 k-points): 63 s on 16 vCPUs (AMD EPYC).", "Together these used 83 vCPU-minutes."]}}